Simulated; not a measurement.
{"film": "hydrogenated amorphous silicon nitride (SiN:H) with 20% H", "gas": "H₂O", "bond": "Si–H", "reaction": "Si–H + H₂O → Si–OH + H₂", "method": "Plane-wave PAW DFT in VASP 6.6.1, at Γ, in fixed periodic cells with one molecule and no spin. The learned potential PET-MAD, with D3(BJ), proposed paths from each bond's roomiest sides, chose the bonds that DFT repeats, and chose the optimiser's steps. r²SCAN+rVV10 converged every minimum and saddle on its own forces at 400 eV, and relaxed down both sides of each saddle. Vibrations, and the energies that an outcome or a doubt quotes, are also at those settings. The other energies are single points at those structures, at 600 eV and with harder PAW datasets for most non-metals, in r²SCAN+rVV10, r²SCAN, rev-vdW-DF2 and PBE0-D3(BJ), of which the last three may prefer other structures. The top and the products were also tried as a triplet and with opposed spins, in r²SCAN+rVV10.", "cells": "The film is modelled by 5 periodic cells, with no surface, which were chosen from 12 for a low energy and a wide gap. Each was built from chosen groups, with no dangling bond, by Wooten, Winer and Weaire's bond switching on our own rough springs, at a chosen 2.5 g/cm³, so its chemistry is assumed, and a deposited film has more defects. The learned potential PET-MAD-S 1.6 then relaxed each, with or without a brief anneal, and kept whichever of 40 or more local disturbances lowered it, and r²SCAN+rVV10 relaxed it to zero stress. Relaxing them left one twofold N, in the fourth. This record uses 5 of them, with their atoms relaxed again in VASP.", "atoms_in_a_cell": {"Si": 44, "N": 62, "H": 26}, "check_against_measurements": "These reactions missed our check against the literature, which is thin, and covers only H₂O and H₂ at Si–O, Ge–O, Si–Si and Si–N. With zero-point energies, r²SCAN+rVV10's lowest energies of reaction were 0.5 to 1.6 eV under four measured enthalpies, in silica, a sodium silicate and amorphous silicon, with one sign right. That mean error of 1.1 eV, or 530% of their size, misses both our first mark of 35% and the looser 0.3 eV that replaced it. Looking afterwards, we found each measured value between our lowest and typical ones, so these quickly made cells' most strained bonds are probably weaker than those that such measurements see. Only two of three measured orders were right, as H₂ came out harder to free from silicon than from its nitride. Two barriers met their mark of 25% on average, which says little: H₂'s release from silicon was 36% too high, and SiO₂'s typical barrier for H₂O matched a value that a model only extrapolates from the growth of cracks.", "known_errors": "In 14 such reactions of small molecules, all four functionals put the top too low against CCSD(T), by 0.16 to 0.23 eV on average (12 to 18%). So their agreement doesn't bound the error, and a rate may be 10³ to 10⁴ times too high at 25 °C, though tunnelling would raise the true one. Their energies of reaction were 0.03 to 0.05 eV off (4 to 8%). At 26 bonds in films, none of them a sulphide or selenide, our second DFT code agreed in r²SCAN+rVV10 to about 0.01 eV (1 to 2%). So did a 2×2×2 mesh, but for In₂O₃ and silicon's Si–Si, where it was 0.05 to 0.08 eV higher (3 to 13%). The search can miss the molecule's lowest pose near a bond, which leaves a barrier too low. The rest is by the learned potential. In a cell twice as wide, tops moved by 0.05 eV on average (3%) and products by 0.08 eV (13%), mostly down. The choice of random bonds leaves a typical value unsure by about 0.2 eV (11% of a top, and 27% of an energy of reaction), and a lowest value depends on these cells' few most strained bonds. In eight cases of silicon's compounds with no metal, a search with twice the effort moved no lowest or median top or energy of reaction by over 0.07 eV (7% of their mean size).", "definitions": "The molecule H–Y splits across one of the film's bonds M–X, to give M–Y and X–H. Here M is Si, X is H, and Y is the molecule's O. Energies over the free gas include the strain of making room in a cell of fixed volume, which a surface would spare, and which can outweigh the bonds' own energies in a dense film or for a large molecule. The molecule reacts alone, inside the film. A second molecule, a surface, a charge or a radical can lower the barrier greatly. Other reactions, as where H goes to an atom that isn't bonded to M, weren't searched, and may be easier or end lower. These products too may lie lower once they have moved further apart. The top is the path's highest saddle, and the barrier counts from the lowest minimum found before it, which is usually the intact molecule near the bond or bound to M. Its way through the film to that minimum isn't included, and may be the slower step. The potential also proposed other forms of the molecule and of the products near the path's two ends, and the ways between those and the path weren't followed. The energy of reaction is that of the products' lowest form found, with the molecule that leaves taken to the gas. Where the film relaxed lower once the gas was taken away, energies count from that. Rates are for one bond, by harmonic transition-state theory, with no tunnelling or back reaction. Only the molecule, M, X and X's own H vibrate, none more softly than 60 cm⁻¹. A prefactor goes with the barrier as given, and so holds the zero-point term. The rate at 1 bar is the rate once there times the chance that a molecule is there, in equilibrium with an ideal gas, and free energies have each gas at 1 bar. The film needn't last at these temperatures.", "search": "The cells have 40 such bonds. The potential searched 40 at random. At the random ones it found a saddle at 34, products that didn't last at 3, no path at 2 and other bonds reacting too or instead at 1. Those counts aren't DFT's. At each bond with a barrier the potential then tried eight more poses of the intact molecule, and any in which the film had moved far or settled was passed over. DFT relaxed the lowest if it looked likely to add at least 0.08 eV and a tenth to the barrier, beyond any lasting change of the film at the path's start. ", "summary_eV": {"the lowest top over the free gas": {"r²SCAN+rVV10": 0.61, "r²SCAN": 0.83, "rev-vdW-DF2": 0.7, "PBE0-D3(BJ)": 0.7}, "the lowest energy of reaction": {"r²SCAN+rVV10": -1.46, "r²SCAN": -1.35, "rev-vdW-DF2": -1.35, "PBE0-D3(BJ)": -1.31}, "a typical top over the free gas": {"r²SCAN+rVV10": 1.51, "r²SCAN": 1.74, "rev-vdW-DF2": 1.54, "PBE0-D3(BJ)": 1.58, "note": "It's over 3 bonds."}, "a typical barrier": {"r²SCAN+rVV10": 2.25, "r²SCAN": 2.26, "rev-vdW-DF2": 2.18, "PBE0-D3(BJ)": 2.28, "note": "It's over 3 bonds."}, "a typical energy of reaction": {"r²SCAN+rVV10": -1.13, "r²SCAN": -1.02, "rev-vdW-DF2": -1.01, "PBE0-D3(BJ)": -0.96, "note": "It's over 3 bonds."}}, "methods_agree_on": {"the sign of the lowest energy of reaction": true, "the sign of a typical energy of reaction": true, "the order of the bonds' tops": true, "the order of their energies of reaction": true}, "bonds": [{"cell": 1, "atoms_M_and_X": [5, 107], "chosen_for": "being typical", "outcome": "The path has one saddle. The barrier counts from another minimum of the molecule's, which lies 0.30 eV under the path's start.", "over_the_free_gas_and_the_bare_film_eV": {"before the top": {"r²SCAN+rVV10": -0.82, "r²SCAN": -0.58, "rev-vdW-DF2": -0.73, "PBE0-D3(BJ)": -0.77}, "top": {"r²SCAN+rVV10": 1.45, "r²SCAN": 1.68, "rev-vdW-DF2": 1.42, "PBE0-D3(BJ)": 1.54}, "products": {"r²SCAN+rVV10": -1.14, "r²SCAN": -1.03, "rev-vdW-DF2": -1.02, "PBE0-D3(BJ)": -0.97}}, "barrier_eV": {"r²SCAN+rVV10": 2.27, "r²SCAN": 2.26, "rev-vdW-DF2": 2.15, "PBE0-D3(BJ)": 2.31}, "r²SCAN+rVV10": {"zero-point_energies_to_add_eV": {"before the top": 0.11, "top": -0.04, "products": -0.15}, "top's_imaginary_wavenumber_with_the_rest_of_the_film_held_per_cm": 1187, "bare_film": {"M's_neighbours_Å": "H 1.47, N 1.74, N 1.75, N 1.77", "X's_neighbours_Å": "Si 1.47", "distances_Å": {"M–X": 1.47}, "Bader_charges": {"M": 2.98, "X": -0.66}, "gap_at_Γ_eV": {"r²SCAN+rVV10": 4.2, "PBE0-D3(BJ)": 6.01}}, "before the top": {"distances_Å": {"M–X": 1.47, "M–Y": 3.45, "Y–H": 0.98, "X–H": 3.57}, "Bader_charges": {"M": 2.98, "X": -0.65, "Y": -1.3, "H": 0.62}, "Y's_neighbours_Å": "H 0.98, H 0.98", "gap_at_Γ_eV": {"r²SCAN+rVV10": 4.28, "PBE0-D3(BJ)": 6.08}}, "top": {"distances_Å": {"M–X": 1.72, "M–Y": 1.86, "Y–H": 1.22, "X–H": 0.99}, "Bader_charges": {"M": 3.06, "X": -0.5, "Y": -1.38, "H": 0.43}, "gap_at_Γ_eV": {"r²SCAN+rVV10": 4.18, "PBE0-D3(BJ)": 5.99}}, "products": {"distances_Å": {"M–Y": 1.64}, "Bader_charges": {"M": 3.13, "Y": -1.46}, "Y's_neighbours_Å": "H 0.97, Si 1.64", "gap_at_Γ_eV": {"r²SCAN+rVV10": 4.18, "PBE0-D3(BJ)": 5.98}}, "atoms_about_M_at_the_top_Å": "Si(M) 0.00 0.00 0.00; H(X) -0.77 1.21 0.95; N 0.60 -0.48 -1.60; N -0.40 -1.45 0.97; N 1.56 0.57 0.69; H(H) -1.51 0.97 0.34; O(Y) -1.65 0.42 -0.75; H -2.14 -0.44 -0.94; H -0.15 0.70 2.31; H -0.04 2.53 -0.93; Si 2.77 -0.66 0.53; Si -1.02 -2.73 0.03; Si 0.80 0.77 -2.79; H -1.94 -1.19 2.16; Si 1.90 1.94 1.80; H -0.11 1.93 -2.70; N -2.36 -2.16 -0.92; N 0.72 3.12 1.45; Si 0.62 3.61 -0.18; H -3.17 2.64 -1.20", "rates": {"25 °C": {"log10_prefactor_per_s": 14.9, "log10_rate_once_there_per_s": -23.4, "log10_rate_at_1_bar_per_s": -23.4, "its_range_over_the_methods": [-24.2, -21.4], "free_energy_of_reaction_eV": -1.14}, "400 °C": {"log10_prefactor_per_s": 13.5, "log10_rate_once_there_per_s": -3.4, "log10_rate_at_1_bar_per_s": -5.7, "its_range_over_the_methods": [-7.5, -5.5], "free_energy_of_reaction_eV": -1.02}, "900 °C": {"log10_prefactor_per_s": 13.1, "log10_rate_once_there_per_s": 3.4, "log10_rate_at_1_bar_per_s": -1.1, "its_range_over_the_methods": [-2.1, -1.0], "free_energy_of_reaction_eV": -0.9}}}}, {"cell": 2, "atoms_M_and_X": [17, 108], "chosen_for": "being typical", "outcome": "The path has one saddle. The barrier counts from another minimum of the molecule's, which lies 2.23 eV under the path's start.", "over_the_free_gas_and_the_bare_film_eV": {"before the top": {"r²SCAN+rVV10": -0.69, "r²SCAN": -0.47, "rev-vdW-DF2": -0.55, "PBE0-D3(BJ)": -0.65}, "top": {"r²SCAN+rVV10": 1.64, "r²SCAN": 1.88, "rev-vdW-DF2": 1.73, "PBE0-D3(BJ)": 1.69}, "products": {"r²SCAN+rVV10": -1.08, "r²SCAN": -0.97, "rev-vdW-DF2": -0.94, "PBE0-D3(BJ)": -0.92}}, "barrier_eV": {"r²SCAN+rVV10": 2.34, "r²SCAN": 2.35, "rev-vdW-DF2": 2.28, "PBE0-D3(BJ)": 2.33}, "r²SCAN+rVV10": {"zero-point_energies_to_add_eV": {"before the top": 0.1, "top": 0.03, "products": -0.16}, "top's_imaginary_wavenumber_with_the_rest_of_the_film_held_per_cm": 377, "bare_film": {"M's_neighbours_Å": "H 1.48, N 1.73, N 1.74, N 1.81", "X's_neighbours_Å": "Si 1.48", "distances_Å": {"M–X": 1.48}, "Bader_charges": {"M": 2.97, "X": -0.68}, "gap_at_Γ_eV": {"r²SCAN+rVV10": 4.42, "PBE0-D3(BJ)": 6.19}}, "before the top": {"distances_Å": {"M–X": 1.49, "M–Y": 3.42, "Y–H": 0.97, "X–H": 2.02}, "Bader_charges": {"M": 2.97, "X": -0.68, "Y": -1.31, "H": 0.61}, "Y's_neighbours_Å": "H 0.97, H 1.00", "gap_at_Γ_eV": {"r²SCAN+rVV10": 4.49, "PBE0-D3(BJ)": 6.18}}, "top": {"distances_Å": {"M–X": 1.64, "M–Y": 1.93, "Y–H": 1.05, "X–H": 1.27}, "Bader_charges": {"M": 3.03, "X": -0.65, "Y": -1.36, "H": 0.6}, "gap_at_Γ_eV": {"r²SCAN+rVV10": 4.28, "PBE0-D3(BJ)": 6.01}}, "products": {"distances_Å": {"M–Y": 1.66}, "Bader_charges": {"M": 3.11, "Y": -1.45}, "Y's_neighbours_Å": "H 0.97, Si 1.66", "gap_at_Γ_eV": {"r²SCAN+rVV10": 4.42, "PBE0-D3(BJ)": 6.18}}, "atoms_about_M_at_the_top_Å": "Si(M) 0.00 0.00 0.00; H(X) 1.13 0.93 -0.75; N 0.72 0.64 1.45; N -0.96 -1.23 0.89; N -1.09 0.59 -1.33; O(Y) 1.28 -1.17 -0.85; H(H) 1.64 -0.20 -1.05; H 1.27 1.48 1.25; H 1.83 -1.57 -0.15; H -0.48 2.46 0.61; Si -0.54 2.20 -1.68; N -0.12 2.95 -0.21; H -0.12 -1.84 -2.33; H 3.12 -0.76 0.41; H 0.83 -3.18 0.21; N -0.53 -2.73 -2.07; N 0.66 2.02 -2.89; Si 0.37 -3.74 -1.05; H 2.25 3.16 -1.17; H 3.34 -2.15 -2.01", "rates": {"25 °C": {"log10_prefactor_per_s": 13.9, "log10_rate_once_there_per_s": -25.7, "log10_rate_at_1_bar_per_s": -25.7, "its_range_over_the_methods": [-27.0, -24.9], "free_energy_of_reaction_eV": -1.09}, "400 °C": {"log10_prefactor_per_s": 13.2, "log10_rate_once_there_per_s": -4.3, "log10_rate_at_1_bar_per_s": -7.5, "its_range_over_the_methods": [-9.3, -7.5], "free_energy_of_reaction_eV": -0.96}, "900 °C": {"log10_prefactor_per_s": 13.0, "log10_rate_once_there_per_s": 3.0, "log10_rate_at_1_bar_per_s": -2.1, "its_range_over_the_methods": [-3.1, -2.1], "free_energy_of_reaction_eV": -0.84}}}}, {"cell": 2, "atoms_M_and_X": [25, 109], "chosen_for": "a low top", "outcome": "The path has one saddle. The barrier counts from another minimum of the molecule's, which lies 0.47 eV under the path's start.", "over_the_free_gas_and_the_bare_film_eV": {"top": {"r²SCAN+rVV10": 0.61, "r²SCAN": 0.83, "rev-vdW-DF2": 0.7, "PBE0-D3(BJ)": 0.7}, "products": {"r²SCAN+rVV10": -1.41, "r²SCAN": -1.29, "rev-vdW-DF2": -1.3, "PBE0-D3(BJ)": -1.24}}, "r²SCAN+rVV10": {"zero-point_energies_to_add_eV": {"before the top": 0.14, "top": -0.02, "products": -0.14}, "top's_imaginary_wavenumber_with_the_rest_of_the_film_held_per_cm": 1008, "bare_film": {"M's_neighbours_Å": "H 1.49, N 1.69, N 1.79, N 1.79", "X's_neighbours_Å": "Si 1.49", "distances_Å": {"M–X": 1.49}, "Bader_charges": {"M": 3.0, "X": -0.69}, "gap_at_Γ_eV": {"r²SCAN+rVV10": 4.42, "PBE0-D3(BJ)": 6.19}}, "before the top": {"distances_Å": {"M–X": 1.49, "M–Y": 3.25, "Y–H": 0.98, "X–H": 1.3}, "Bader_charges": {"M": 3.02, "X": -0.68, "Y": -1.31, "H": 0.61}, "Y's_neighbours_Å": "H 0.98, H 0.98", "gap_at_Γ_eV": {"r²SCAN+rVV10": 4.33, "PBE0-D3(BJ)": 6.11}}, "top": {"distances_Å": {"M–X": 1.72, "M–Y": 1.85, "Y–H": 1.12, "X–H": 1.17}, "Bader_charges": {"M": 3.08, "X": -0.58, "Y": -1.4, "H": 0.51}, "gap_at_Γ_eV": {"r²SCAN+rVV10": 4.41, "PBE0-D3(BJ)": 6.11}}, "products": {"distances_Å": {"M–Y": 1.66}, "Bader_charges": {"M": 3.13, "Y": -1.48}, "Y's_neighbours_Å": "H 0.98, Si 1.66", "gap_at_Γ_eV": {"r²SCAN+rVV10": 4.35, "PBE0-D3(BJ)": 6.11}}, "atoms_about_M_at_the_top_Å": "Si(M) 0.00 0.00 0.00; H(X) -1.09 0.35 1.29; N 0.77 -0.34 -1.53; N 0.46 -1.38 1.05; N 0.35 1.76 0.04; O(Y) -1.71 -0.32 -0.62; H(H) -1.80 -0.09 0.47; H 0.00 -1.21 1.95; H 0.09 -0.83 -2.14; H 0.21 2.16 0.98; H -1.94 -1.25 -0.94; H -3.16 2.30 0.25; H -2.68 0.03 3.03; N -2.44 -3.00 -1.35; H -4.02 0.06 -0.93; H -3.76 -0.83 1.61; H -0.62 0.14 4.14", "rates": {"25 °C": {"log10_prefactor_per_s": 15.3, "its_range_over_the_methods": [-8.6, -4.8], "free_energy_of_reaction_eV": -1.4}, "400 °C": {"log10_prefactor_per_s": 14.0, "log10_rate_at_1_bar_per_s": 0.4, "its_range_over_the_methods": [-1.3, 0.4], "free_energy_of_reaction_eV": -1.27}, "900 °C": {"log10_prefactor_per_s": 13.6, "log10_rate_at_1_bar_per_s": 2.4, "its_range_over_the_methods": [1.4, 2.4], "free_energy_of_reaction_eV": -1.13}}}}, {"cell": 4, "atoms_M_and_X": [25, 108], "chosen_for": "a low top", "outcome": "The path has one saddle. The barrier counts from another minimum of the molecule's, which lies 0.17 eV under the path's start.", "over_the_free_gas_and_the_bare_film_eV": {"before the top": {"r²SCAN+rVV10": -0.8, "r²SCAN": -0.61, "rev-vdW-DF2": -0.78, "PBE0-D3(BJ)": -0.76}, "top": {"r²SCAN+rVV10": 0.88, "r²SCAN": 1.09, "rev-vdW-DF2": 1.03, "PBE0-D3(BJ)": 0.91}, "products": {"r²SCAN+rVV10": -1.25, "r²SCAN": -1.13, "rev-vdW-DF2": -1.15, "PBE0-D3(BJ)": -1.1}}, "barrier_eV": {"r²SCAN+rVV10": 1.68, "r²SCAN": 1.71, "rev-vdW-DF2": 1.81, "PBE0-D3(BJ)": 1.67}, "r²SCAN+rVV10": {"zero-point_energies_to_add_eV": {"before the top": 0.08, "top": 0.03, "products": -0.14}, "top's_imaginary_wavenumber_with_the_rest_of_the_film_held_per_cm": 696, "bare_film": {"M's_neighbours_Å": "H 1.48, N 1.69, N 1.72, N 1.78", "X's_neighbours_Å": "Si 1.48", "distances_Å": {"M–X": 1.48}, "Bader_charges": {"M": 3.0, "X": -0.68}, "gap_at_Γ_eV": {"r²SCAN+rVV10": 4.0, "PBE0-D3(BJ)": 5.73}}, "before the top": {"distances_Å": {"M–X": 1.48, "M–Y": 5.23, "Y–H": 0.99, "X–H": 3.87}, "Bader_charges": {"M": 3.0, "X": -0.68, "Y": -1.28, "H": 0.64}, "Y's_neighbours_Å": "H 0.97, H 0.99", "gap_at_Γ_eV": {"r²SCAN+rVV10": 4.06, "PBE0-D3(BJ)": 5.81}}, "top": {"distances_Å": {"M–X": 1.69, "M–Y": 2.42, "Y–H": 1.4, "X–H": 0.9}, "Bader_charges": {"M": 3.04, "X": -0.41, "Y": -1.39, "H": 0.32}, "other_bonds_changed": {"made": {"Si–O(Y)": 1, "Si–N": 1}}, "gap_at_Γ_eV": {"r²SCAN+rVV10": 4.16, "PBE0-D3(BJ)": 5.93}}, "products": {"distances_Å": {"M–Y": 1.64}, "Bader_charges": {"M": 3.14, "Y": -1.51}, "Y's_neighbours_Å": "H 0.99, Si 1.64", "gap_at_Γ_eV": {"r²SCAN+rVV10": 3.98, "PBE0-D3(BJ)": 5.76}}, "atoms_about_M_at_the_top_Å": "Si(M) 0.00 0.00 0.00; N 0.02 0.54 -1.57; N 1.13 1.03 0.71; H(X) -1.29 0.72 0.83; N -0.03 -1.67 0.45; H(H) -1.77 0.22 0.27; H -0.61 -0.01 -2.15; O(Y) -2.21 -0.82 -0.57; H -2.08 -0.70 -1.53; Si 1.67 0.64 2.27; Si 1.27 -2.15 1.61; Si -1.68 -2.47 0.04; N -0.89 2.84 2.10; N -1.38 -0.91 -3.40; N -2.10 -3.13 -1.63; N -3.29 -2.32 1.06; H -3.33 0.46 2.72; H -4.14 -0.97 -2.32", "rates": {"25 °C": {"log10_prefactor_per_s": 12.5, "log10_rate_once_there_per_s": -15.8, "log10_rate_at_1_bar_per_s": -15.8, "its_range_over_the_methods": [-18.0, -15.7], "free_energy_of_reaction_eV": -1.25}, "400 °C": {"log10_prefactor_per_s": 11.8, "log10_rate_once_there_per_s": -0.8, "log10_rate_at_1_bar_per_s": -2.2, "its_range_over_the_methods": [-3.8, -2.2], "free_energy_of_reaction_eV": -1.1}, "900 °C": {"log10_prefactor_per_s": 11.5, "log10_rate_once_there_per_s": 4.3, "log10_rate_at_1_bar_per_s": 0.8, "its_range_over_the_methods": [-0.1, 0.8], "free_energy_of_reaction_eV": -0.95}}}}, {"cell": 5, "atoms_M_and_X": [11, 114], "chosen_for": "low products", "outcome": "The path has one saddle.", "over_the_free_gas_and_the_bare_film_eV": {"before the top": {"r²SCAN+rVV10": -0.7, "r²SCAN": -0.5, "rev-vdW-DF2": -0.65, "PBE0-D3(BJ)": -0.67}, "top": {"r²SCAN+rVV10": 1.21, "r²SCAN": 1.44, "rev-vdW-DF2": 1.2, "PBE0-D3(BJ)": 1.31}, "products": {"r²SCAN+rVV10": -1.46, "r²SCAN": -1.35, "rev-vdW-DF2": -1.35, "PBE0-D3(BJ)": -1.31}}, "barrier_eV": {"r²SCAN+rVV10": 1.91, "r²SCAN": 1.94, "rev-vdW-DF2": 1.85, "PBE0-D3(BJ)": 1.98}, "r²SCAN+rVV10": {"zero-point_energies_to_add_eV": {"before the top": 0.07, "top": -0.04, "products": -0.14}, "top's_imaginary_wavenumber_with_the_rest_of_the_film_held_per_cm": 1082, "bare_film": {"M's_neighbours_Å": "H 1.48, N 1.72, N 1.73, N 1.75", "X's_neighbours_Å": "Si 1.48", "distances_Å": {"M–X": 1.48}, "Bader_charges": {"M": 3.0, "X": -0.68}, "gap_at_Γ_eV": {"r²SCAN+rVV10": 3.54, "PBE0-D3(BJ)": 5.2}}, "before the top": {"distances_Å": {"M–X": 1.48, "M–Y": 3.72, "Y–H": 0.97, "X–H": 2.69}, "Bader_charges": {"M": 3.0, "X": -0.67, "Y": -1.25, "H": 0.62}, "Y's_neighbours_Å": "H 0.97, H 0.98", "gap_at_Γ_eV": {"r²SCAN+rVV10": 3.53, "PBE0-D3(BJ)": 5.2}}, "top": {"distances_Å": {"M–X": 1.73, "M–Y": 1.97, "Y–H": 1.22, "X–H": 1.01}, "Bader_charges": {"M": 3.06, "X": -0.52, "Y": -1.32, "H": 0.44}, "gap_at_Γ_eV": {"r²SCAN+rVV10": 3.53, "PBE0-D3(BJ)": 5.2}}, "products": {"distances_Å": {"M–Y": 1.63}, "Bader_charges": {"M": 3.14, "Y": -1.49}, "Y's_neighbours_Å": "H 1.00, Si 1.63", "gap_at_Γ_eV": {"r²SCAN+rVV10": 3.53, "PBE0-D3(BJ)": 5.2}}, "atoms_about_M_at_the_top_Å": "Si(M) 0.00 0.00 0.00; H(X) 1.00 0.69 -1.23; N -1.18 1.29 0.06; N -0.52 -1.07 -1.29; N -0.11 -1.07 1.39; H(H) 1.46 1.05 -0.42; O(Y) 1.53 0.96 0.80; H 1.23 1.78 1.24; Si -1.50 -0.17 -2.43; Si -2.24 1.22 1.48; H 2.38 -0.35 1.78; Si -1.34 2.40 -1.30; N -1.12 1.46 -2.74; N 2.56 -1.36 1.93; N 3.01 -1.49 -1.36; H 0.79 3.42 1.01; H 3.08 1.36 -2.28; H 2.50 3.56 -0.86", "rates": {"25 °C": {"log10_prefactor_per_s": 13.7, "log10_rate_once_there_per_s": -18.7, "log10_rate_at_1_bar_per_s": -18.7, "its_range_over_the_methods": [-19.8, -17.6], "free_energy_of_reaction_eV": -1.45}, "400 °C": {"log10_prefactor_per_s": 12.4, "log10_rate_once_there_per_s": -1.9, "log10_rate_at_1_bar_per_s": -3.7, "its_range_over_the_methods": [-5.4, -3.6], "free_energy_of_reaction_eV": -1.31}, "900 °C": {"log10_prefactor_per_s": 12.0, "log10_rate_once_there_per_s": 3.8, "log10_rate_at_1_bar_per_s": 0.2, "its_range_over_the_methods": [-0.7, 0.3], "free_energy_of_reaction_eV": -1.15}}}}, {"cell": 5, "atoms_M_and_X": [40, 107], "chosen_for": "being typical", "outcome": "The path has one saddle.", "over_the_free_gas_and_the_bare_film_eV": {"before the top": {"r²SCAN+rVV10": -0.71, "r²SCAN": -0.5, "rev-vdW-DF2": -0.65, "PBE0-D3(BJ)": -0.66}, "top": {"r²SCAN+rVV10": 1.45, "r²SCAN": 1.66, "rev-vdW-DF2": 1.47, "PBE0-D3(BJ)": 1.52}, "products": {"r²SCAN+rVV10": -1.16, "r²SCAN": -1.06, "rev-vdW-DF2": -1.06, "PBE0-D3(BJ)": -1.01}}, "barrier_eV": {"r²SCAN+rVV10": 2.16, "r²SCAN": 2.16, "rev-vdW-DF2": 2.12, "PBE0-D3(BJ)": 2.18}, "r²SCAN+rVV10": {"zero-point_energies_to_add_eV": {"before the top": 0.08, "top": -0.04, "products": -0.15}, "top's_imaginary_wavenumber_with_the_rest_of_the_film_held_per_cm": 1078, "bare_film": {"M's_neighbours_Å": "H 1.48, N 1.74, N 1.75, N 1.78", "X's_neighbours_Å": "Si 1.48", "distances_Å": {"M–X": 1.48}, "Bader_charges": {"M": 2.97, "X": -0.66}, "gap_at_Γ_eV": {"r²SCAN+rVV10": 3.54, "PBE0-D3(BJ)": 5.2}}, "before the top": {"distances_Å": {"M–X": 1.48, "M–Y": 3.46, "Y–H": 0.98, "X–H": 2.63}, "Bader_charges": {"M": 2.97, "X": -0.67, "Y": -1.27, "H": 0.64}, "Y's_neighbours_Å": "H 0.97, H 0.98", "gap_at_Γ_eV": {"r²SCAN+rVV10": 3.54, "PBE0-D3(BJ)": 5.21}}, "top": {"distances_Å": {"M–X": 1.71, "M–Y": 1.87, "Y–H": 1.24, "X–H": 0.98}, "Bader_charges": {"M": 3.06, "X": -0.51, "Y": -1.32, "H": 0.43}, "gap_at_Γ_eV": {"r²SCAN+rVV10": 3.55, "PBE0-D3(BJ)": 5.23}}, "products": {"distances_Å": {"M–Y": 1.63}, "Bader_charges": {"M": 3.12, "Y": -1.47}, "Y's_neighbours_Å": "H 0.97, Si 1.63", "gap_at_Γ_eV": {"r²SCAN+rVV10": 3.54, "PBE0-D3(BJ)": 5.21}}, "atoms_about_M_at_the_top_Å": "Si(M) 0.00 0.00 0.00; H(X) -0.21 -1.58 0.62; N -1.43 0.61 0.81; N 0.93 1.37 -0.61; N -0.32 -0.75 -1.63; H(H) 0.47 -1.25 1.25; O(Y) 1.24 -0.29 1.36; H 1.13 0.28 2.15; H 2.24 -0.79 -1.10; Si 2.20 0.62 -1.59; Si -2.10 1.96 -0.03; Si -1.56 -2.00 -1.49; Si -2.41 -0.26 1.99; N -1.53 -3.20 -0.19; N -1.35 -0.67 3.23; H 0.98 -3.87 -0.45; Si -2.52 -3.18 1.26; N -1.47 -3.34 2.63", "rates": {"25 °C": {"log10_prefactor_per_s": 14.3, "log10_rate_once_there_per_s": -22.2, "log10_rate_at_1_bar_per_s": -22.2, "its_range_over_the_methods": [-22.6, -21.5], "free_energy_of_reaction_eV": -1.18}, "400 °C": {"log10_prefactor_per_s": 13.1, "log10_rate_once_there_per_s": -3.0, "log10_rate_at_1_bar_per_s": -5.1, "its_range_over_the_methods": [-6.7, -5.1], "free_energy_of_reaction_eV": -1.06}, "900 °C": {"log10_prefactor_per_s": 12.8, "log10_rate_once_there_per_s": 3.5, "log10_rate_at_1_bar_per_s": -0.4, "its_range_over_the_methods": [-1.3, -0.4], "free_energy_of_reaction_eV": -0.95}}}}], "run_times": ["r²SCAN+rVV10 relaxation of the film alone, in VASP, 5 runs (132 atoms): 137 to 334 s each on 16 vCPUs (AMD EPYC, Intel Xeon).", "a search for the reaction's paths with the learned potential PET-MAD and D3(BJ), 5 runs (135 atoms): 2,685 to 8,126 s each on 8 vCPUs (AMD EPYC).", "r²SCAN+rVV10 search for the saddle and its two sides, in VASP, with the learned potential PET-MAD choosing the steps, 6 runs (135 atoms): 1,255 to 2,522 s each on 16 vCPUs (AMD EPYC, Intel Xeon).", "r²SCAN+rVV10 relaxation of the products, in VASP, with the learned potential PET-MAD choosing the steps, 12 runs (133 atoms): 144 to 274 s each on 16 vCPUs (AMD EPYC, Intel Xeon).", "r²SCAN+rVV10 relaxation of the film once the gas is taken out, in VASP, with the learned potential PET-MAD choosing the steps, 6 runs (132 atoms): 197 to 410 s each on 16 vCPUs (AMD EPYC, Intel Xeon).", "a search for the molecule's other poses with the learned potential PET-MAD and D3(BJ), 6 runs (135 atoms): 110 to 226 s each on 4 vCPUs (AMD EPYC).", "r²SCAN+rVV10 relaxation of the intact molecule, in VASP, with the learned potential PET-MAD choosing the steps (135 atoms): 114 s on 16 vCPUs (AMD EPYC).", "single points in r²SCAN+rVV10, then rev-vdW-DF2, then r²SCAN, then PBE0-D3(BJ), in VASP, 24 runs (2 to 135 atoms): 158 to 1,754 s each on 16 vCPUs (AMD EPYC, Intel Xeon).", "r²SCAN+rVV10 vibrations of the reacting atoms, by finite differences, in VASP, 24 runs (132 to 135 atoms): 490 to 5,894 s each on 16 vCPUs (AMD EPYC, Intel Xeon).", "r²SCAN+rVV10 single points with no spin, opposed spins and as a triplet, in VASP, 12 runs (133 to 135 atoms): 516 to 1,412 s each on 16 vCPUs (AMD EPYC, Intel Xeon).", "r²SCAN+rVV10 relaxation and vibrations of the free gas, in VASP, 2 runs (2 to 3 atoms): 198 to 507 s each on 16 vCPUs (AMD EPYC, Intel Xeon)."]}